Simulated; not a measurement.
{"formula": "SiO2", "space_group": "R-3", "property": "effective masses", "method": {"name": "r²SCAN without spin–orbit coupling or phonons, as the bare bands' conductivity masses, averaged over each edge's carriers at 300 K", "program": "The DFT code and BoltzTraP2 26.3.1", "known_error": "We have no test on bands as narrow as its holes', whose masses depend strongly on the functional, and whose real carriers often hop as small polarons, while in our tests the electrons' masses of 12 semiconductors were 8% off HSE06's."}, "notes": ["A carrier's mass is the harmonic mean over directions.", "The distance to the next band is the least at one k-point, among the states within 0.1 eV of the edge.", "Coordinates of k are in the reciprocal axes of the conventional cell.", "The remaining notes are on the crystal's structure and ground state.", "The gap in r²SCAN is typically 20 to 30% too narrow, by our tests."], "caution": "The crystal's structure or ground state is in some doubt; see the notes after the results.", "values": {"electron_mass_mₑ": 0.62, "electron_masses_by_direction_mₑ": {"in the ab plane": 0.61, "along c": 0.62}, "electron_density_of_states_mass_mₑ": 0.61, "effective_density_of_conduction_states_at_300_K_per_cm3": 1.2e+19, "conduction_bottom_at": "Γ", "distance_to_the_next_conduction_band_eV": 3.03, "hole_mass_mₑ": 8.7, "hole_masses_by_direction_mₑ": {"in the ab plane": 7.5, "along c": 12}, "hole_density_of_states_mass_mₑ": 9.4, "effective_density_of_valence_states_at_300_K_per_cm3": 7.2e+20, "valence_top_at": "zone-boundary point k = (0, 1, 0.5)", "distance_to_the_next_valence_band_eV": 0.1}, "measured": ["Measured on SiO2 (amorphous): electron mass 0.5 m_e (film, tunnelling effective mass, thermally grown thin oxide, Fowler-Nordheim tunnelling)."], "structure": {"cell": {"a": 12.51, "c": 7.118}, "sites": [["Si", "18f", 0.0186, 0.2512, 0.036], ["O", "18f", 0.022, 0.7268, 0.7597], ["O", "18f", 0.0946, 0.8673, 0.0637]], "relaxed_in": "r²SCAN", "starting_structure": "a calculated one from the Materials Project"}, "ground_state": {"method": "r²SCAN", "program": "dft", "energy_above_hull_meV_per_atom": 16, "magnetic_order": "none"}, "notes_on_the_results": {"notes": ["The remaining notes are on the crystal's structure and ground state.", "The crystal lies 16 meV per atom above another structure of this formula, a measured one (COD 9005017) in space group P3_221."]}, "run_times": {"this_property": ["r²SCAN single point with band energies, 5 runs (18 atoms, 28 k-points): from 11 s (bands at 37 k-points) to 26 s (bands at 267 k-points) on 16 vCPUs (AMD EPYC), summing to 95 s.", "BoltzTraP2, band interpolation and Boltzmann transport (18 atoms, 5 bands, 397 irreducible k-points): 4 s on 4 vCPUs (Intel Xeon).", "Together these used 26 vCPU-minutes."]}}